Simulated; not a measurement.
{"property": "capture of carriers at a defect's level", "host": "hafnon, HfSiO₄", "formula": "HfSiO4", "space_group": "I4_1/amd", "defect": "Ge on a site of Hf", "symbol": "Ge_Hf", "level": "(0/-1)", "series": ["Capture at the levels of Ge_Hf in hafnon, HfSiO₄", "Capture at the (0/-1) level of Ge_Hf in hafnon, HfSiO₄, alone and with a neighbouring defect", "Capture at the (0/-1) level of defects on a site of Hf in hafnon, HfSiO₄", "Capture at the (0/-1) level of Ge on a cation's site, in several hosts"], "method": "Every value is calculated by DFT, and not measured, in our plane-wave PAW DFT code. Each is under its method's name: the screened hybrid HSE06; DD-r²SCAN, which is r²SCAN with a share of 1/ε∞ = 0.269 of unscreened exact exchange; the middle-range hybrid HISS; or plain r²SCAN, whose gap is too narrow. The cell has 180 sites, on r²SCAN's lattice, with one mean-value k-point and smooth cutoffs centred on 510 eV (HSE06 and HISS) and 540 eV (DD-r²SCAN and r²SCAN). Each charge's start came from a search of many sites, shapes and spins in r²SCAN and HSE06. HSE06 relaxed those starts. To find two states that a downhill path joins, one charge's structure is then given the other charge and relaxed. Each method relaxed both states at those spins, and followed each along the line through the minima, with closed shells kept unpolarised. Lower electronic states were searched for at both minima's structures, and not at the other points. The points take a looser SCF tolerance than the default, which moved a test's energy by under 0.2 meV. Where the carrier leaves its orbital on the defect, the difference of the two curves is extended as a straight line. Levels have Kumagai and Oba's correction (Phys. Rev. B 89, 195205), and count from that method's own band edges. The ions beyond the cell are added, as a second vibration that a point charge displaces, to the relaxation energies, Huang–Rhys factors, light, barriers and cross-sections. Cross-sections follow Alkauskas, Yan and Van de Walle (Phys. Rev. B 90, 075202), on each method's anharmonic curves. All take HSE06's electron–phonon coupling with the bands within 26 meV of the edge, uncorrected for the cell's charge, and a point charge's Sommerfeld factor at HSE06's harmonic mean mass. That analysis is by our own code. There is no spin–orbit coupling, dispersion term, vibrational entropy or narrowing of the gap by vibrations.", "lab_check": {"result": "This kind missed most of the marks that were set before it was compared with measurements. Only its levels passed. The figures are HSE06's, mostly for Si, Ge and GaN, and no gate oxide or silicon nitride was checked.", "levels": "Passed in HSE06 and DD-r²SCAN, and missed in the other two. 55 of 57 were found, and missed by 0.13 eV on average (10% of the gap), and by up to 0.67. DD-r²SCAN's missed by 0.13, HISS's by 0.18 and r²SCAN's by 0.28. Differences within a host missed by 0.14 eV, which is 90% of their mean size, though those over 0.2 eV had the right sign in 93% of pairs. The only three in oxides (Ga₂O₃ and ZnO) were all about 0.4 eV too shallow (34 to 71% of their depth). HSE06's gaps of GaN and AlN are 8% too narrow, and the other hybrids' 5 to 16% too wide. Oxides' gaps may be further off.", "relaxation_energies": "Missed. 20 were too large by 0.17 eV on average (53% of the measured mean), as an offset and not a factor, and the other hybrids' were larger still. In GaN about 0.07 eV of that comes from how the measured ones are defined. Changes within a host were good to 28%, and those over 0.1 eV had the right sign in 96% of pairs. Ten phonon energies were 37% too low, largely as they leave out the ions beyond the cell.", "light": "Missed. All 16 energies were too low, by 0.45 eV on average (17%; DD-r²SCAN's missed by 12% and HISS's by 11%) and by up to 1.3 in ZnO, though changes over 0.2 eV within a host all had the right sign. Ten widths in GaN were within 11% on average, but their order was unreliable.", "cross_sections": "Missed badly. 30 of 44 got a value. The 16 that release under three times their relaxation energy were off by a median factor of 10, and by up to 10⁵. The other 14 were off by a median factor of about 6,000, and by up to 10¹⁰ or more, nearly all too low, as were all 7 at attractive centres.", "barriers": "Missed. The cross-sections' own had a value for only 11, which missed by 0.02 eV on average, or as much as their size. Of the 16 classical barriers on the curves, 8 were under 0.1 eV, and the rest were 0.12 to 2.3 eV. So a high barrier or a small cross-section here doesn't show that the real capture is slow."}, "known_error": "A random sample, of 69 levels of 25 defects, was repeated in HSE06 in a cell about twice as large, at one k-point. In gaps over 2 eV the levels moved by 0.3% of the gap on average, the relaxation energies by 1.5% of their mean and the barriers by 5% of theirs. In narrower gaps those were 1.3%, 7% and 27%, the last mostly in a few cases. Cross-sections typically moved under twofold, but at worst by over 10⁵ (in Ge). By the later, fuller set of those repeats, about one in nine distances between the minima, and one in seven Huang–Rhys factors, moved by 10% or more. Searching 26 crossings in all coordinates changed their barriers by about 20% of their mean, and lowered 5 by over 0.1 eV. In a small cell, VASP's HSE06 repeated 172 sums of the two relaxation energies to 0.3% of their mean in the wider gaps, and to 0.5% in the narrower. In one more it ended in another electronic state, and was 55% higher. A barrier that rests on an extended curve is rough. Searching 47 defects again, with three times the random moves, found a state that was over 0.1 eV lower at 5 of their 154 stable charges (3%), all in oxides.", "definitions": "Q is the mass-weighted distance along the straight line from the higher charge's minimum (x = 0) to the lower's (x = 1). A charge's relaxation energy is its energy at the other's structure above its own minimum. Its phonon energy is from the cell's curvature along Q about that minimum, and its Huang–Rhys factor counts the phonons in its relaxation. A barrier on the curves is the least classical energy at which the two states meet, with the carrier at its band's edge. Tunnelling or a crossing off the line can make a real activation energy far lower, and a repulsive centre's field adds to it. Marcus's is (released − λ)²/4λ, for the mean relaxation energy λ, where the two are within twofold. A capture is inverted if it releases more than the final charge's relaxation energy. Light's energies are vertical ones, between the level and that band's edge. They're given where they lie in the gap and both charges keep the carrier on the defect, and don't show that it glows. A width is at half height, for a Gaussian. It takes one vibration along the line for all those in the cell, and so is narrower than they would give wherever soft and stiff ones both take part. A cross-section is for direct capture by many phonons alone, into one final structure, and is the coefficient over √(3kT/m), with the density-of-states mass. It leaves out capture through excited or hydrogen-like states, other vibrations, Auger capture and light, so a real one can be far larger. The carrier is taken to be in its band, though many oxides trap holes by themselves. A host's atom between the sites, with an empty site beside it, has sometimes just swung aside by about 1 Å, with its bonds whole. A small v is a vacancy.", "notes_with_values_in_HSE06_unless_they_name_another_method": ["Some of these results are doubtful; see the notes after them."], "band_gap_eV": {"HSE06": 7.24, "DD-r²SCAN": 8.59, "HISS": 8.21, "r²SCAN": 5.99}, "level_above_valence_band_eV": {"HSE06": 4.05, "DD-r²SCAN": 4.82, "HISS": 4.75, "r²SCAN": 3.21}, "distance_between_the_minima_u½Å": {"HSE06": 3.04, "DD-r²SCAN": 3.51, "HISS": 3.54, "r²SCAN": 2.86}, "longest_move_of_an_atom_Å": {"HSE06": 0.22, "DD-r²SCAN": 0.29, "HISS": 0.28, "r²SCAN": 0.21}, "part_of_each_relaxation_energy_from_ions_beyond_the_cell_eV": 0.31, "states": [{"charge": 0, "net_spin_μB": 0, "structure_in_HSE06": "One Ge lies 0.32 Å from an 8-fold site of Hf, with 6 O at 1.91 to 2.01 Å.", "relaxation_energy_eV": {"HSE06": 1.48, "DD-r²SCAN": 1.63, "HISS": 1.69, "r²SCAN": 1.35}, "phonon_energy_meV": {"HSE06": 35, "DD-r²SCAN": 33, "HISS": 34, "r²SCAN": 35}, "Huang_Rhys_factor": {"HSE06": 37.0, "DD-r²SCAN": 43.0, "HISS": 44.0, "r²SCAN": 33.0}}, {"charge": -1, "net_spin_μB": 1, "structure_in_HSE06": "One Ge lies on an 8-fold site of Hf, with 8 O at 2.07 to 2.64 Å.", "relaxation_energy_eV": {"HSE06": 1.76, "DD-r²SCAN": 1.94, "HISS": 2.01, "r²SCAN": 1.61}, "phonon_energy_meV": {"HSE06": 35, "DD-r²SCAN": 32, "HISS": 33, "r²SCAN": 36}, "Huang_Rhys_factor": {"HSE06": 45.0, "DD-r²SCAN": 54.0, "HISS": 56.0, "r²SCAN": 40.0}}], "electron_capture": {"reaction": "Ge_Hf(0) + e⁻ → Ge_Hf(-1)", "centre": "neutral", "energy_released_eV": {"HSE06": 3.2, "DD-r²SCAN": 3.77, "HISS": 3.46, "r²SCAN": 2.78}, "barrier_rests_on_an_extended_curve_in": "HSE06, DD-r²SCAN and HISS", "Marcus's_barrier_eV": {"HSE06": 0.39, "DD-r²SCAN": 0.55, "HISS": 0.35, "r²SCAN": 0.28}, "emitted_light_eV": {"HSE06": 1.44, "DD-r²SCAN": 1.82, "HISS": 1.45, "r²SCAN": 1.17}, "its_width_at_0_K_eV": {"HSE06": 0.69, "DD-r²SCAN": 0.7, "HISS": 0.71, "r²SCAN": 0.67}, "absorbed_light_that_frees_the_carrier_eV": {"HSE06": 4.67, "DD-r²SCAN": 5.39, "HISS": 5.16, "r²SCAN": 4.13}, "direct_multiphonon_cross_section_at_300_K_cm²": {"HSE06": 2.7e-18, "DD-r²SCAN": 8e-20, "HISS": 4.5e-18, "r²SCAN": 1.8e-17}, "its_range_among_the_hybrids_in_decades": 1.8, "in_HSE06": {"coupling_eV_per_u½Å": 0.0077, "coupling_taken_at": "Ge_Hf(-1)", "Sommerfeld_factor_at_300_K": 1.0, "coefficient_at_300_K_cm³_per_s": 1.3e-11, "cross_section_cm²": {"150 K": 7.2e-19, "450 K": 8.9e-18}, "its_activation_energy_near_300_K_eV": 0.07}}, "hole_capture": {"reaction": "Ge_Hf(-1) + h⁺ → Ge_Hf(0)", "centre": "attractive", "energy_released_eV": {"HSE06": 4.05, "DD-r²SCAN": 4.82, "HISS": 4.75, "r²SCAN": 3.21}, "barrier_on_the_curves_eV": {"DD-r²SCAN": "over 2.5"}, "Marcus's_barrier_eV": {"HSE06": 0.91, "DD-r²SCAN": 1.29, "HISS": 1.13, "r²SCAN": 0.51}, "emitted_light_eV": {"HSE06": 2.57, "DD-r²SCAN": 3.19, "HISS": 3.05, "r²SCAN": 1.86}, "its_width_at_0_K_eV": {"HSE06": 0.58, "DD-r²SCAN": 0.58, "HISS": 0.59, "r²SCAN": 0.56}, "absorbed_light_that_frees_the_carrier_eV": {"HSE06": 5.8, "DD-r²SCAN": 6.76, "HISS": 6.76, "r²SCAN": 4.83}, "doubts_on_the_cross_section": "The coupling along the line is very weak, as it is where symmetry forbids it, so other vibrations, or a band just past the edge, may carry the capture. An attractive centre often captures much faster through its hydrogen-like states.", "direct_multiphonon_cross_section_at_300_K_cm²": {"HSE06": "under 1e-24", "DD-r²SCAN": "under 1e-24", "HISS": "under 1e-24", "r²SCAN": 3.9e-23}, "in_HSE06": {"coupling_eV_per_u½Å": 0.0011, "coupling_taken_at": "Ge_Hf(0)", "Sommerfeld_factor_at_300_K": 21.0}}, "agreement_between_methods": {"the_level_lies": {"in the gap's upper half": "HSE06, DD-r²SCAN, HISS and r²SCAN"}, "the_lower_barrier_on_the_curves_is": {"the electron's": "HSE06, DD-r²SCAN, HISS and r²SCAN"}, "the_electron's_capture_is": {"inverted": "HSE06, DD-r²SCAN, HISS and r²SCAN"}, "the_hole's_capture_is": {"inverted": "HSE06, DD-r²SCAN, HISS and r²SCAN"}, "range_of_λ_among_the_hybrids_as_percent_of_its_mean": 14}, "atoms_in_HSE06": {"orbital_that_takes_the_carrier": "By Löwdin's projections at x = 0.5 and one k-point, which can make like atoms differ, it has 50% on Ge1 (mostly s), 8% on O3 (mostly p), 8% on O4 (mostly p), 7% on O2 (mostly p) and 7% on O1 (mostly p), and 1% on the half of the atoms that is furthest from the defect.", "bonds_and_near_distances_that_change_most_Å_from_0_to_-1": ["O3–Ge1 2.001 → 2.185", "O4–Ge1 2.001 → 2.184", "O2–Ge1 1.907 → 2.066", "O1–Ge1 1.907 → 2.065", "O3–Hf1 2.335 → 2.177", "Hf2–O4 2.335 → 2.178"], "columns": "atom | place at x = 0, in Å from the defect's middle | move to x = 1, in Å | moments at x = 0 and 1, in μB | Bader charges likewise", "nearest_atoms": ["Ge1 | 0.00 0.00 0.00 | 0.00 0.00 -0.08 | 0.00 0.43 | 2.61 2.03", "O1 | -1.90 0.00 0.10 | -0.15 0.00 -0.01 | 0.00 0.08 | -1.49 -1.51", "O2 | 1.90 0.00 0.10 | 0.15 0.00 -0.01 | 0.00 0.08 | -1.49 -1.51", "O3 | 0.00 -1.88 -0.69 | 0.00 -0.22 0.01 | 0.00 0.08 | -1.49 -1.51", "O4 | 0.00 1.88 -0.69 | 0.00 0.22 0.01 | 0.00 0.08 | -1.49 -1.51", "O5 | 0.00 -1.18 1.63 | 0.00 -0.03 0.01 | 0.00 0.04 | -1.52 -1.52", "O6 | 0.00 1.18 1.63 | 0.00 0.03 0.01 | 0.00 0.04 | -1.52 -1.52", "O7 | -1.28 0.00 -2.38 | -0.01 0.00 0.00 | 0.00 0.03 | -1.53 -1.53", "O8 | 1.28 0.00 -2.38 | 0.01 0.00 0.00 | 0.00 0.03 | -1.53 -1.53", "Si1 | 0.00 0.00 2.74 | 0.00 0.00 -0.03 | 0.00 0.01 | 3.31 3.31", "Hf1 | 0.00 -3.27 1.19 | 0.00 -0.01 -0.03 | 0.00 0.00 | 2.84 2.84", "Hf2 | 0.00 3.27 1.19 | 0.00 0.01 -0.03 | 0.00 0.00 | 2.84 2.84", "O9 | 0.00 -4.35 -0.73 | 0.00 -0.16 -0.03 | 0.00 0.01 | -1.54 -1.53"]}, "curves_in_HSE06": {"columns": "x | Q in u½Å | the cell's energy in eV above its own minimum, of Ge_Hf(0) | of Ge_Hf(-1). Brackets mark a point that the curve leaves out, as one charge's electrons are changing their state there or before it, and a dash one that wasn't obtained.", "points": ["-1.26 | -3.82 | 2.626 | –", "-0.95 | -2.89 | 1.422 | –", "-0.65 | -1.96 | 0.620 | (3.792)", "-0.33 | -1.01 | 0.156 | 2.606", "0.00 | 0.00 | 0.000 | 1.451", "0.25 | 0.76 | 0.081 | 0.804", "0.50 | 1.52 | 0.312 | 0.352", "0.75 | 2.28 | 0.679 | 0.087", "1.00 | 3.04 | 1.170 | 0.000", "1.32 | 4.01 | 1.960 | 0.134", "1.67 | 5.09 | 3.055 | 0.594", "2.04 | 6.20 | 4.406 | 1.396", "2.43 | 7.37 | 6.069 | 2.598"]}, "host_crystal": {"primitive_cell_Å": ["3.2906 3.2906 2.9854", "-3.2906 -3.2906 2.9854", "3.2906 -3.2906 -2.9854"], "supercell_matrix": [[3, 1, 1], [-1, 0, 2], [-2, -3, -2]], "nearest_image_Å": 13.7, "means_over_directions_in_r²SCAN": {"optical_permittivity": 3.72, "static_permittivity": 11.6, "mean_longitudinal_optical_phonon_meV": 95}, "masses_of_one_band_and_valley_in_HSE06": {"electron": {"density_of_states": 6.1, "harmonic_mean": 2.6}, "hole": {"density_of_states": 3.6, "harmonic_mean": 2.3}}}, "notes_on_the_results": {"notes_with_values_in_HSE06_unless_they_name_another_method": ["Ge_Hf(-1) is never the lowest charge (a negative U), by at least 0.09 eV: 0 and -2 are equal at 3.96 eV from the valence band's edge."]}, "run_times": ["HSE06 relaxation and search for lower electronic states in our DFT code, 3 runs (180 atoms): 29 to 32 s each on one H100.", "HSE06 in our DFT code: both charges' relaxations, the points of both curves, and the searches for lower electronic states (180 atoms): 228 s on one H100.", "HSE06 relaxation of the perfect supercell, and band edges in the primitive cell, in our DFT code (180 atoms): 23 s on one H200.", "HSE06 electron–phonon couplings with the band edges in our DFT code (180 atoms): 262 s on one H100.", "DD-r²SCAN in our DFT code: both charges' relaxations, the points of both curves, and the searches for lower electronic states (180 atoms): 307 s on one H100.", "DD-r²SCAN relaxation of the perfect supercell, and band edges in the primitive cell, in our DFT code (180 atoms): 21 s on one H200.", "HISS in our DFT code: both charges' relaxations, the points of both curves, and the searches for lower electronic states (180 atoms): 286 s on one H100.", "HISS relaxation of the perfect supercell, and band edges in the primitive cell, in our DFT code (180 atoms): 57 s on one H200.", "r²SCAN in our DFT code: both charges' relaxations, the points of both curves, and the searches for lower electronic states (180 atoms): 1,052 s on 32 vCPUs (Intel Xeon 6975P-C).", "r²SCAN relaxation of the perfect supercell, and band edges in the primitive cell, in our DFT code (180 atoms): 29 s on 32 vCPUs (AMD EPYC)."]}